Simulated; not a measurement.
{"formula": "RhPd2Au", "space_group": "R-3m", "property": "Mössbauer parameters", "of": {"nucleus": "197Au"}, "method": {"name": "r²SCAN", "program": "dft", "known_error": "Those of linear gold(I) were 11 to 38% too small, and those of square-planar gold(III) up to 1.9 mm/s off, most of all where the measured one is near zero. These runs use the DFT code's usual PAW data, as the ground state did."}, "notes": ["The hyperfine field rests on the calculated magnetic order, leaves out its orbital and dipolar parts, which can be as large, and isn't given as a value. It has hardly been tested at this nucleus, and may be several times off.", "Spin–orbit coupling is left out, which can move the gradients at and beside Au. In our tests it moved some heavy elements' by next to nothing, and Bi's in Bi₂Se₃ by over half.", "The gradients are those of the magnetic state, whose order, uneven filling of the orbitals or slight distortion can give a site a gradient or an asymmetry that the structure's symmetry forbids.", "The remaining notes are on the crystal's structure and ground state.", "The magnetic orders were compared without spin–orbit coupling, which is strong on Rh, and can change which is lowest.", "r²SCAN can give a metal moments that are too large, or that the real one lacks, and can choose the wrong order."], "values": {"sites": {"Au": {"isomer_shift_mm_per_s": null, "quadrupole_splitting_mm_per_s": 0.51, "Vzz_1e21_V_per_m2": 4.81, "asymmetry": 0, "Vzz_axis": "along c", "contact_hyperfine_field_T": null}}}, "structure": {"cell": {"a": 2.795, "c": 27.338}, "sites": [["Rh", "3a", 0, 0, 0], ["Pd", "6c", 0, 0, 0.2532], ["Au", "3b", 0, 0, 0.5]], "relaxed_in": "r²SCAN", "starting_structure": "a calculated one from the Alexandria database"}, "ground_state": {"method": "r²SCAN", "program": "dft", "energy_above_hull_meV_per_atom": 86, "magnetic_order": "ferromagnetic"}, "notes_on_the_results": {"notes": ["The parameters are for atoms at rest. Velocities are for the γ ray of 77.3 keV. The splitting has the sign of eQVzz, for the ground level's tabulated quadrupole moment Q of +547 mb (Stone, IAEA, INDC(NDS)-0833, 2021).", "At Au the isomer shift comes out as +0.28 mm/s.", "At Au the calculation gives a contact hyperfine field of −31.9 T, counted as positive along the crystal's net spin moment.", "By Löwdin's projections in the DFT code, Au's d orbitals hold 9.73 electrons, and dxy + dx²−y² − (dxz + dyz)/2 − dz² is 0.00, with z along the axis of Vzz. These counts move charge from anions to cations, so they compare only between sites with like neighbours, and to about 0.03 electron. A positive imbalance makes Vzz more positive, but uneven p orbitals, which aren't counted, often outweigh it.", "The isomer shift is against a source in Pt, from the density at the nucleus by a straight line that is fitted to the measured shifts of 12 sites. It misses those by nearly a fifth of their range, so the shift isn't given as a value."]}, "run_times": {"this_property": ["r²SCAN single point with electric field gradients (4 atoms, 16,000 k-points, spin-polarised): 2.6 min on 16 vCPUs (Intel Xeon).", "r²SCAN single point with electric field gradients on a coarser k-mesh as a check (4 atoms, 6,912 k-points, spin-polarised): 1.8 min on 4 vCPUs (Intel Xeon).", "r²SCAN single point (4 atoms, 3,456 k-points, spin-polarised): 2.1 min on 4 vCPUs (Intel Xeon).", "Together these used 57 vCPU-minutes."]}}